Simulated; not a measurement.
{"formula": "Y5GeS4", "space_group": "I4/m", "property": "electric field gradients and quadrupole couplings", "method": {"name": "r²SCAN", "program": "dft", "known_error": "In our tests on 74 crystals, 83 quadrupole couplings of various elements lay typically 10% from the measured ones, and within 25% four times in five, though small ones can be far off."}, "notes": ["The gradients are for atoms at rest. Vzz is the tensor's principal value of largest size. A coupling is the size of eQVzz/h, for the isotope's tabulated quadrupole moment Q (Stone, IAEA, INDC(NDS)-0833, 2021). A site's number counts its element's sites in the structure's order."], "caution": "Some of these results are doubtful; see the notes after them.", "structure": {"cell": {"a": 8.872, "c": 5.606}, "sites": [["Y", "2a", 0, 0, 0], ["Y", "8h", 0.201, 0.3997, 0], ["Ge", "2b", 0, 0, 0.5], ["S", "8h", 0.0999, 0.6982, 0]], "relaxed_in": "r²SCAN", "starting_structure": "a calculated one from the Alexandria database"}, "values": {"sites": {"Y1": {"Vzz_1e21_V_per_m2": -9.36, "asymmetry": 0.0}, "Y2": {"Vzz_1e21_V_per_m2": -4.61, "asymmetry": 0.06}, "Ge": {"Vzz_1e21_V_per_m2": 2.04, "asymmetry": 0.0, "isotope": "73Ge", "quadrupole_coupling_size_MHz": 9.68, "highest_NQR_line_MHz": 1.61}, "S": {"Vzz_1e21_V_per_m2": -0.57, "asymmetry": 0.91, "Vzz_axis": "at right angles to c", "isotope": "33S", "quadrupole_coupling_size_MHz": 0.948, "highest_NQR_line_MHz": 0.536}}}, "ground_state": {"method": "r²SCAN", "program": "dft", "energy_above_hull_meV_per_atom": 1, "magnetic_order": "none"}, "notes_on_the_results": {"notes": ["By Löwdin's projections, S's p orbital along the axis of Vzz holds 1.59 electrons, and the two across it 1.58 each on average. These counts move charge from anions to cations, so they compare only between sites with like neighbours, and to about 0.03 electron. In our tests an imbalance of under 0.2 electron followed the gradient poorly.", "At Y1, Y2 and Ge, a coarser mesh of k-points may change the gradient by up to a quarter, or by 0.04 × 10²¹ V/m² where it is small.", "Where the asymmetry is near 1, Vzz's sign and axis say little."]}, "run_times": {"this_property": ["r²SCAN single point with electric field gradients, 2 runs (10 atoms): 8 s (864 k-points) and 16 s (2,048 k-points) on 16 vCPUs (AMD EPYC).", "r²SCAN single point (10 atoms, 384 k-points): 19 s on 4 vCPUs (AMD EPYC).", "Together these used 7.7 vCPU-minutes."]}}